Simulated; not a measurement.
{"formula": "LiBaB9O15", "space_group": "R3c", "property": "elastic stiffness", "method": {"name": "r²SCAN, from the stresses under small strains with the atoms relaxed, at 0 K", "program": "dft", "known_error": "In our tests of r²SCAN on semiconductors and insulators without moments, the bulk modulus was typically 6% from the measured one (167 crystals), and the shear modulus 4%, mostly too high (57)."}, "notes": ["The remaining notes are on the crystal's structure and ground state.", "The gap in r²SCAN is typically 20 to 30% too narrow, by our tests."], "caution": "Some of these results are doubtful; see the notes after them.", "values": {"bulk_modulus_GPa": null, "shear_modulus_GPa": null, "young_modulus_GPa": null, "poisson_ratio": null, "elastically_stable": null, "elastic_constants_GPa": null, "density_g_per_cm3": 2.68}, "structure": {"cell": {"a": 10.996, "c": 17.075}, "sites": [["Li", "6a", 0, 0, -0.0285], ["Ba", "6a", 0, 0, 0.2096], ["B", "18b", 0.065, 0.4639, 0.0593], ["B", "18b", 0.0983, 0.3349, 0.7869], ["B", "18b", 0.1297, 0.3985, 0.1816], ["O", "18b", 0.0023, 0.1731, 0.4544], ["O", "18b", 0.0169, 0.2681, 0.1758], ["O", "18b", 0.0788, 0.3972, 0.3977], ["O", "18b", 0.1048, 0.5535, 0.4971], ["O", "18b", 0.2259, 0.111, 0.5767]], "relaxed_in": "r²SCAN", "starting_structure": "a calculated one from the Materials Project"}, "ground_state": {"method": "r²SCAN", "program": "dft", "energy_above_hull_meV_per_atom": 0, "magnetic_order": "none"}, "notes_on_the_results": {"notes": ["A strain of about 1% moves atoms by up to 0.19 Å, too far for the stresses to be taken as linear in it, so there are no reliable elastic constants. The crystal is very soft along that motion, or unstable. Atoms of the site Li move furthest, one of them roughly along c, under the strain ε₁ = +0.2%, ε₂ = +0.8%, ε₆ = +0.9% (x along a and y in the plane of a and b).", "A linear fit to the stresses all the same gives, in GPa, C₁₁ = 65.8, C₁₂ = 23.4, C₁₃ = 35.8, C₃₃ = 98.6, C₄₄ = 27.8, C₁₄ = 13.8 (atoms relaxed under strains of about 1%, x along a and y in the plane of a and b). Hill's mean of those gives a bulk modulus of 45.1 GPa and a shear modulus of 20.7 GPa. These numbers may be far off, and don't count as results.", "The remaining notes are on the crystal's structure and ground state.", "The crystal's relaxation moved far from the starting structure."]}, "run_times": {"this_property": ["r²SCAN relaxation in a fixed cell for the elastic constants, 4 runs (52 atoms, 50 k-points): from 90 s to 2.2 min (both of those: 7 steps) on 16 vCPUs, summing to 7.4 min."]}}